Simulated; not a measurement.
{"material": "amorphous SiO₂/largely crystalline HfO₂ with an oxide layer of Hg, at 3.6×10¹⁴ cations/cm²", "family": "thinner and thicker dipole layers between amorphous silica and largely crystalline hafnia", "design": {"dopant": "Hg", "codopant": null, "share": 50, "cations": 4}, "added_cations_1e14_per_cm2": {"Hg": 3.63}, "method": "Learned potentials made this structure. NEP89 quenched the two films, and PET-MAD relaxed them, and then, with every mass set to 25 u, melted the middle of the stack at 5000 K, held it at 3200 K for 4.5 ps, cooled it to 1400 K in 9 ps and then to 100 K, and relaxed it. r²SCAN at 500 eV (PAW, Γ point, dipole correction) then relaxed it for up to 12 steps, towards 0.12 eV/Å. Atoms tagged 0 stayed where the potentials put them, and those tagged 2 moved as one body. The undoped stacks' and crystalline oxides' values were calculated beforehand in the DFT code, with the same PAW files. A threshold shift is the vacuum step of a blank, which is the same stack with a layer of HfO₂, less this stack's. The blank's layer has as many cations as this one. What HSE06 adds to the blank is taken from a blank with eight. No cell was tested for whether bonds still join the silica to the hafnia.", "check_against_measurements": "At this dose the method failed its check. With La, Al and Y, mean shifts from the blank were 0.165 V off, where predicting no shift gives 0.166, though the three came out in the measured order. From the stack with no layer, which wasn't the check's zero, they were 0.05 V off. The measured values were interpolated or scaled from other doses, and the other elements and quantities are unchecked at this one. No measured shift was compared for Hg.", "limits": "There is no silicon channel, gate metal or fixed charge, and the layer was put at the interface by hand. The potentials have no explicit long-range electrostatics. PET-MAD's energies favour large dipoles more than r²SCAN's do, so it probably exaggerates differences between layers. The slab's free faces can set its gap. The melt's height is fixed by an assumed volume for each oxide, which the added thickness mostly repeats.", "note": "This is one small glass. Its step scatters from glass to glass by 0.6 to 1.2 V, depending on the layer, so only the mean of many is a prediction. A state's shares are as the DFT code divides it among the atoms, and another division would give other shares.", "zero_of_the_shifts": "The blank only adds HfO₂ to HfO₂, which should shift nothing, yet its vacuum step lies 0.21 ± 0.05 V from that of the stack with no layer, for an unknown cause. So the zero of these shifts is unsure by about that much, and those from the blank were mostly more negative than the measured ones.", "threshold_shift_of_all_cells_V": {"mean": -0.625, "standard_error": 0.087, "cells": 96, "mean_from_the_stack_with_no_layer": -0.365}, "r2SCAN": {"vacuum_step_hafnia_less_silica_eV": -0.838, "slab_gap_eV": 1.583, "highest_filled_state_shares": {"O": 0.95, "Si": 0.0, "Hf": 0.05, "Hg": 0.0}, "lowest_empty_state_shares": {"O": 0.48, "Si": 0.02, "Hf": 0.04, "Hg": 0.47}, "threshold_shift_V": -0.834, "largest_force_left_eV_per_angstrom": 0.641, "dopants": {"Hg": {"effective_coordination_number": 3.01, "oxygen_bond_angstrom": 2.187, "share_of_its_oxygens_on_Si": 0.36, "share_of_its_oxygens_on_Hf": 0.82}}, "Si_O_Si_bridges": 44, "oxygens_on_one_Si": 8, "O_O_bonds": 0}, "structure_from_the_learned_potentials": {"cell_angstrom": [10.5, 10.5, 28.0], "elements": "O Si O O O O O O O O O O O Si Si Si O O Si Si O O O O Si Si O Si Si O Si O Si O O O O Si O Si Si O O O Si O O O O O Si O O O O O O O Si O Si O Si O O Si Si Si Si O O O Hf O O Hf Hf O O O O O O O O O O O O Hf O O O Hf O Hf O O O O O O Hf O Hf O O Hf Hf Hf O O Hf O O O Hf Hf O O O O Hf O Hf Hf O Hf O Hf O Hf O O Hf Hf O O O Hf O O O Hf Hg O Hg Hg O O O Hg", "tags": "01100111000100001100110111110001100100111000001010010110000111100011001111121122222111212221111211212221112211212222112211212122112221122211121211111111", "positions_angstrom": [[9.02, 7.674, 6.156], [8.629, 7.54, 12.235], [2.771, 8.413, 12.441], [6.569, 7.898, 8.766], [5.704, 0.952, 7.808], [2.281, 6.025, 13.41], [7.345, 6.57, 12.438], [2.872, 1.803, 9.409], [7.184, 9.766, 6.218], [5.627, 4.313, 5.59], [6.888, 3.154, 7.474], [1.253, 3.116, 10.879], [9.786, 10.264, 6.116], [10.114, 6.482, 6.494], [3.222, 9.884, 6.436], [6.782, 3.162, 5.846], [10.404, 4.228, 12.642], [8.988, 8.983, 16.333], [4.653, 4.762, 6.856], [9.652, 3.538, 6.13], [5.689, 6.1, 10.455], [0.844, 5.736, 10.469], [3.261, 10.345, 7.988], [5.876, 2.9, 9.799], [5.988, 5.856, 12.024], [2.247, 5.999, 9.712], [1.936, 10.037, 10.399], [8.882, 8.0, 15.003], [9.175, 4.836, 8.752], [6.327, 1.685, 5.356], [5.993, 0.391, 6.284], [6.854, 10.147, 10.159], [2.874, 9.872, 11.755], [0.166, 2.249, 5.989], [3.303, 5.57, 6.431], [9.933, 6.684, 12.516], [5.41, 5.811, 7.821], [2.508, 6.942, 6.848], [4.375, 10.104, 11.166], [5.447, 2.998, 11.356], [7.681, 8.896, 9.494], [2.224, 7.022, 8.44], [3.272, 8.268, 6.356], [9.987, 6.098, 8.086], [8.67, 9.215, 6.646], [1.891, 0.118, 5.815], [8.502, 8.224, 10.748], [4.352, 3.371, 7.692], [5.937, 1.572, 11.912], [10.084, 5.055, 5.684], [0.534, 0.724, 6.518], [9.441, 4.142, 10.174], [1.067, 7.062, 6.136], [2.431, 0.343, 12.958], [6.101, 4.227, 12.178], [8.748, 9.251, 8.268], [8.274, 3.358, 5.274], [9.363, 3.619, 7.714], [5.638, 2.512, 8.281], [3.841, 3.224, 11.378], [5.916, 10.478, 11.482], [3.202, 6.554, 10.853], [0.228, 4.36, 11.09], [4.597, 10.316, 5.716], [0.81, 0.624, 8.148], [6.348, 6.304, 9.021], [2.713, 3.167, 10.217], [3.24, 6.871, 12.44], [2.168, 0.381, 9.038], [7.698, 5.417, 9.016], [8.727, 8.628, 13.504], [2.759, 4.511, 9.29], [2.37, 0.103, 14.984], [1.474, 6.614, 17.504], [0.221, 4.203, 15.249], [2.002, 0.887, 22.293], [0.238, 8.106, 17.274], [3.711, 3.674, 19.102], [3.751, 7.286, 22.724], [3.751, 10.093, 22.665], [7.25, 10.094, 22.673], [7.253, 2.036, 22.723], [3.752, 4.843, 22.67], [1.623, 1.589, 17.897], [7.27, 3.688, 19.132], [5.81, 8.882, 16.951], [8.992, 4.89, 20.717], [2.251, 3.863, 16.909], [9.0, 7.611, 20.909], [9.001, 0.889, 22.295], [5.5, 10.138, 20.712], [7.145, 8.762, 19.127], [9.28, 6.871, 18.028], [5.532, 9.997, 18.626], [8.721, 3.865, 16.915], [2.002, 6.138, 22.297], [6.934, 1.219, 15.18], [3.746, 1.284, 15.64], [8.99, 10.138, 20.711], [3.685, 8.935, 19.072], [7.249, 4.845, 22.678], [5.5, 4.889, 20.716], [5.503, 0.888, 22.297], [6.709, 0.963, 18.183], [5.505, 4.666, 18.536], [10.366, 7.289, 15.175], [3.751, 2.034, 22.723], [0.252, 3.474, 21.197], [0.246, 2.803, 16.754], [2.146, 5.058, 18.469], [1.999, 4.885, 20.715], [5.456, 3.306, 17.074], [3.753, 8.723, 21.194], [2.002, 2.359, 20.906], [5.502, 7.61, 20.912], [1.999, 10.134, 20.71], [0.439, 5.674, 14.006], [8.802, 4.956, 18.522], [0.249, 10.093, 22.663], [0.252, 7.286, 22.723], [9.341, 1.435, 16.92], [0.493, 9.012, 19.026], [0.252, 8.722, 21.193], [1.023, 1.543, 15.248], [7.252, 3.479, 21.2], [2.128, 10.274, 18.604], [7.253, 7.287, 22.726], [3.752, 3.474, 21.197], [7.634, 7.094, 15.418], [7.504, 2.101, 16.855], [0.253, 2.034, 22.722], [9.0, 6.14, 22.3], [5.504, 2.361, 20.911], [6.905, 5.99, 18.038], [7.459, 7.786, 17.374], [5.502, 6.139, 22.301], [9.002, 2.362, 20.909], [0.25, 4.844, 22.668], [4.018, 5.968, 17.937], [3.599, 2.394, 17.286], [3.956, 0.847, 18.493], [2.001, 7.608, 20.908], [3.718, 8.938, 15.046], [7.251, 8.728, 21.197], [10.274, 2.132, 13.518], [6.503, 9.75, 12.775], [3.833, 7.48, 16.512], [8.208, 0.656, 13.314], [1.665, 9.532, 16.696], [4.772, 6.516, 12.868], [0.228, 4.079, 18.774], [5.549, 10.116, 14.942]]}, "structure_after_r2SCAN": {"cell_angstrom": [10.5, 10.5, 28.0], "elements": "O Si O O O O O O O O O O O Si Si Si O O Si Si O O O O Si Si O Si Si O Si O Si O O O O Si O Si Si O O O Si O O O O O Si O O O O O O O Si O Si O Si O O Si Si Si Si O O O Hf O O Hf Hf O O O O O O O O O O O O Hf O O O Hf O Hf O O O O O O Hf O Hf O O Hf Hf Hf O O Hf O O O Hf Hf O O O O Hf O Hf Hf O Hf O Hf O Hf O O Hf Hf O O O Hf O O O Hf Hg O Hg Hg O O O Hg", "tags": "01100111000100001100110111110001100100111000001010010110000111100011001111121122222111212221111211212221112211212222112211212122112221122211121211111111", "positions_angstrom": [[9.02, 7.674, 6.156], [8.62, 7.637, 12.226], [2.864, 8.482, 12.46], [6.569, 7.898, 8.766], [5.704, 0.952, 7.808], [2.248, 6.086, 13.358], [7.321, 6.71, 12.474], [2.808, 1.824, 9.451], [7.184, 9.766, 6.218], [5.627, 4.313, 5.59], [6.888, 3.154, 7.474], [1.324, 3.197, 11.061], [9.786, 10.264, 6.116], [10.114, 6.482, 6.494], [3.222, 9.884, 6.436], [6.782, 3.162, 5.846], [10.245, 4.32, 12.625], [9.03, 9.229, 16.195], [4.653, 4.762, 6.856], [9.652, 3.538, 6.13], [5.699, 6.133, 10.465], [0.848, 5.78, 10.501], [3.261, 10.345, 7.988], [5.886, 2.901, 9.799], [6.006, 5.908, 12.031], [2.256, 6.026, 9.724], [1.999, 10.022, 10.4], [8.948, 8.089, 15.001], [9.175, 4.836, 8.752], [6.327, 1.685, 5.356], [5.993, 0.391, 6.284], [6.894, 10.143, 10.239], [2.934, 9.936, 11.762], [0.166, 2.249, 5.989], [3.303, 5.57, 6.431], [9.906, 6.767, 12.557], [5.41, 5.811, 7.821], [2.508, 6.942, 6.848], [4.448, 10.239, 11.252], [5.528, 3.03, 11.372], [7.676, 8.91, 9.488], [2.224, 7.022, 8.44], [3.272, 8.268, 6.356], [9.987, 6.098, 8.086], [8.67, 9.215, 6.646], [1.891, 0.118, 5.815], [8.535, 8.238, 10.724], [4.352, 3.371, 7.692], [6.103, 1.652, 11.964], [10.084, 5.055, 5.684], [0.534, 0.724, 6.518], [9.493, 4.116, 10.148], [1.067, 7.062, 6.136], [2.412, 0.418, 12.929], [6.177, 4.286, 12.168], [8.748, 9.251, 8.268], [8.274, 3.358, 5.274], [9.363, 3.619, 7.714], [5.638, 2.512, 8.281], [3.911, 3.211, 11.41], [6.011, 10.556, 11.579], [3.206, 6.62, 10.844], [0.238, 4.403, 11.087], [4.597, 10.316, 5.716], [0.81, 0.624, 8.148], [6.348, 6.304, 9.021], [2.746, 3.18, 10.284], [3.263, 6.927, 12.426], [2.168, 0.381, 9.038], [7.698, 5.417, 9.016], [8.844, 8.78, 13.486], [2.758, 4.521, 9.352], [2.338, 0.239, 14.958], [1.468, 6.928, 17.616], [0.31, 4.251, 15.181], [2.012, 1.187, 22.277], [0.263, 8.409, 17.314], [3.721, 3.951, 19.066], [3.761, 7.586, 22.709], [3.761, 10.393, 22.65], [7.26, 10.395, 22.657], [7.263, 2.336, 22.708], [3.762, 5.144, 22.655], [1.613, 1.872, 17.752], [7.29, 3.961, 19.041], [5.873, 9.303, 16.838], [9.002, 5.19, 20.701], [2.228, 4.191, 16.916], [9.011, 7.912, 20.894], [9.011, 1.19, 22.28], [5.51, 10.438, 20.696], [7.128, 9.054, 19.076], [9.246, 7.233, 18.019], [5.537, 10.322, 18.614], [8.802, 4.291, 16.924], [2.012, 6.438, 22.282], [7.022, 1.632, 15.256], [3.55, 1.646, 15.485], [9.001, 10.439, 20.696], [3.697, 9.254, 19.033], [7.26, 5.146, 22.663], [5.511, 5.19, 20.7], [5.513, 1.188, 22.281], [6.674, 1.327, 18.241], [5.495, 4.968, 18.549], [10.42, 7.386, 15.199], [3.762, 2.334, 22.707], [0.262, 3.774, 21.182], [0.183, 3.144, 16.91], [2.169, 5.348, 18.511], [2.009, 5.186, 20.699], [5.451, 3.636, 17.031], [3.764, 9.024, 21.179], [2.013, 2.659, 20.89], [5.512, 7.911, 20.896], [2.009, 10.434, 20.694], [0.437, 5.811, 14.011], [8.799, 5.343, 18.561], [0.26, 10.394, 22.647], [0.263, 7.586, 22.707], [9.284, 1.813, 17.138], [0.497, 9.327, 19.018], [0.262, 9.023, 21.178], [0.473, 1.212, 15.06], [7.262, 3.779, 21.184], [2.147, 10.579, 18.611], [7.263, 7.588, 22.71], [3.762, 3.775, 21.181], [7.673, 7.248, 15.416], [7.485, 2.578, 17.054], [0.264, 2.335, 22.706], [9.01, 6.44, 22.285], [5.514, 2.662, 20.896], [6.89, 6.322, 18.075], [7.429, 8.093, 17.357], [5.513, 6.439, 22.286], [9.012, 2.663, 20.894], [0.261, 5.144, 22.653], [4.025, 6.265, 17.946], [3.592, 2.714, 17.183], [3.948, 1.141, 18.337], [2.012, 7.908, 20.892], [3.622, 9.154, 15.042], [7.261, 9.028, 21.182], [10.685, 2.487, 13.525], [6.54, 9.835, 12.909], [3.835, 7.792, 16.577], [8.4, 0.43, 14.274], [1.678, 9.791, 16.717], [4.767, 6.513, 12.878], [0.23, 4.356, 18.769], [5.493, 10.381, 14.838]]}, "run_times": ["melt and quench of 2 cells with the learned potential PET-MAD, 64 runs (152 atoms): 1,968 to 5,319 s each on 4 vCPUs (AMD EPYC, Intel Xeon).", "r²SCAN relaxation, 122 runs (152 atoms): 125 to 1,780 s each on 16 vCPUs (AMD EPYC, Intel Xeon).", "HSE06 single point, 4 runs (152 atoms): 335 to 426 s each on 16 vCPUs (AMD EPYC)."]}